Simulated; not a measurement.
{"property": "adsorption energy", "adsorbate": "Hacnac", "adsorbate_name": "4-methylamino-3-penten-2-one", "adsorbate_formula": "C6H11NO", "surface": "α-cristobalite SiO₂(101) with 4.9 single silanols per nm²", "series": ["Adsorption of Hacnac on the metals, nitrides and oxides that meet in selective deposition, changing the surface"], "definition": "The energy of the slab with one adsorbate, less those of the relaxed clean slab and the free adsorbate, so that a negative one means binding. It has no zero-point, thermal or spin–orbit term.", "method": "Plane-wave PAW DFT, with a dipole correction and Gaussian smearing of 0.01 eV, extrapolated to none. r²SCAN+rVV10 relaxed the slabs at a cutoff of 570 eV with the Γ point. rev-vdW-DF2, RPBE-D3, HSE06-D3 and ωB97M-V are self-consistent single points on those structures, at 510 eV (570 for ωB97M-V). D3 is the dftd3 library's, with zero damping for RPBE and Becke–Johnson damping for HSE06. The free adsorbate is in a box, at Γ, relaxed from a conformer that the learned potential OrbMol chose. The DFT code's cutoffs are the middle of a smooth edge, and its single points have its search for lower electronic states. The slab's runs have no spin, and that with the adsorbate was tested for a magnetic state.", "slab": "The slab was cut from the bulk crystal, with two sheets of tetrahedra. Its lowest layers are held at the bulk's places, and their cut bonds are capped with H. Its top was annealed with the learned potential PET-MAD-S 1.6, and r²SCAN+rVV10 then chose among several forms. Its cell has 64 O, 32 Si and 16 H, and one adsorbate on one side, which is 0.61 per nm².", "search": "The learned potential PET-MAD with D3 and another learned potential proposed poses from 240 starts and 48 further moves. DFT took a few steps in 10 trials, and went on to relax 4. The search was for the whole molecule, and didn't look for its reactions, whose products may lie much lower. Starts were put in contact, so a barrier may lie between the gas and a structure here.", "known_errors": "Against 14 measured energies of small molecules on hydroxylated silica, r²SCAN+rVV10 failed our check. It missed them by 0.51 eV on average (95% of their mean), mostly binding too strongly, and changes between like cases by 0.30 eV (326%). The other methods' errors in the energies were 83% in rev-vdW-DF2, 78% in RPBE-D3, 101% in HSE06-D3 and 93% in ωB97M-V. All but one of those cases set a powder against the best site of a small patch of glass, which has deep hollows and strained Si. They leave out additions across a Si–O bond, by a rule made after the first results. On quartz, the one crystal, r²SCAN+rVV10's error was 5%. In 76 adsorptions of molecules on silicon and, less often, its oxide and nitride, mostly weak ones, the mean differences from our values corrected to CCSD(T) were 8% (0.05 eV) for r²SCAN+rVV10, 10% for rev-vdW-DF2, 12% for ωB97M-V, 15% for RPBE-D3 and 17% for HSE06-D3. In 70 random cases, two searches that were at least as thorough as this one differed by over 0.05 eV in five (by up to 1.2 eV, or about 50%), and in a sixth only one of them found a minimum with the molecule whole. So a lower structure is missed in a few per cent or more. In 25 cases, 1.3 to 2 times the area moved the energy by 0.02 eV on average (1%), and 0.19 at most. In 27 cases on nine crystalline faces, a slab half as thick again moved it by 0.01 eV on average (1%) and 0.08 at most, but on rutile TiO₂(110) the thickness moved it by up to 0.3 eV (12%).", "adsorption_energy_eV": {"r²SCAN+rVV10": -1.25, "rev-vdW-DF2": -1.13, "RPBE-D3": -1.1, "HSE06-D3": -1.26, "ωB97M-V": -1.24}, "agreement": "The 5 functionals agree on the sign. They span 0.16 eV, or 13% of r²SCAN+rVV10's value.", "log10_of_the_desorption_rate_per_s": {"about": "Only an estimate, which takes the binding energy for the barrier. Its prefactor of 1e16 per second is assumed, and could be off by two or three powers of ten. Each 0.1 eV of error in the energy is about another, and r²SCAN+rVV10 mostly binds too strongly, so the true rate is probably higher, and may lie outside the range. A reaction may come first.", "150 °C": {"r²SCAN+rVV10": 1, "range_over_the_functionals": [1, 3]}, "300 °C": {"r²SCAN+rVV10": 5, "range_over_the_functionals": [5, 6]}}, "in_r²SCAN+rVV10": {"geometry": {"about": "A bond here is a distance within 0.4 Å of the sum of two covalent radii, or 0.3 Å with H.", "binding": "No atom of it is within bonding distance of the surface. It accepts 1 hydrogen bond.", "hydrogen_bonds_ang": [{"surface O–H···O": 1.6}], "height_of_its_lowest_O_over_the_outermost_O_ang": 0.89, "its_most_changed_bonds_free_and_adsorbed_ang": {"C–C": [[1.385, 1.399], [1.426, 1.415], [1.511, 1.504], [1.494, 1.493]], "C–O": [[1.249, 1.262]], "C–N": [[1.337, 1.325], [1.441, 1.451]]}, "largest_move_in_the_slab_but_for_H_ang": {"O": 0.4}, "shortest_distance_to_its_periodic_images_ang": 6.62}, "parts_of_the_energy_eV": {"straining_the_slab": 0.37, "straining_the_adsorbate": 0.07, "joining_the_two_in_those_shapes": -1.69}, "rVV10's_term_within_the_whole_eV": -0.4, "bader_charges_e": {"net_on_the_adsorbate's_atoms": 0.09, "at_its_closest_bonds_before_and_after": {"surface H (which had bonds to 1 O)": [0.62, 0.66], "adsorbate O (which had bonds to 1 C)": [-1.22, -1.23]}}, "dipole_of_the_free_adsorbate_debye": 3.71, "shift_of_the_vacuum_level_on_adsorption_eV": -0.65, "other_relaxed_structures": [{"binding": "No atom of it is within bonding distance of the surface. It donates 1 hydrogen bond and accepts 2 hydrogen bonds.", "energy_from_the_same_zero_eV": -1.12}], "structure": {"about": "In Å, from the slab's nearest atom, with z along the outward normal.", "cell_ang": [[12.857, 0.0, 0.0], [-2.052, 12.692, 0.0], [0.0, 0.0, 29.0]], "adsorbate": ["C -4.97 1.78 1.31", "N -3.91 0.79 1.36", "C -4.03 -0.41 1.92", "C -5.35 -0.75 2.53", "C -2.99 -1.34 1.91", "C -1.73 -1.14 1.29", "C -0.78 -2.30 1.21", "O -1.40 -0.05 0.76", "H -5.28 2.09 2.31", "H -5.85 1.39 0.78", "H -4.60 2.64 0.77", "H -3.01 1.00 0.94", "H -5.33 -1.76 2.94", "H -6.14 -0.68 1.79", "H -5.60 -0.05 3.33", "H -3.15 -2.27 2.44", "H 0.24 -1.97 1.46", "H -0.75 -2.66 0.18", "H -1.06 -3.13 1.85"], "nearest_atoms_of_the_slab": ["H 0.00 0.00 0.00", "H -4.10 -2.56 0.58", "O -2.54 2.99 -0.49", "O -6.91 1.92 -1.52", "O 0.84 0.06 -0.56", "H -1.60 3.00 -0.23", "O 0.51 -4.42 -1.48", "O -8.22 0.25 -0.07", "O -0.70 -1.19 -2.37", "O -4.39 2.06 -2.17", "O -4.68 -2.92 -0.12", "O -3.19 -1.23 -1.52", "O -2.08 -4.58 -1.94", "H -8.80 -0.50 0.05", "O -1.98 1.06 -2.21", "Si -2.82 2.41 -1.99", "Si -0.75 -5.43 -1.57", "Si 0.80 -0.71 -1.97", "O 1.67 -2.08 -1.98", "Si -8.16 0.90 -1.56", "H -7.20 -3.26 -0.11", "Si -2.15 -0.52 -2.53", "H 0.92 2.37 -0.09", "Si -5.85 2.68 -2.47", "O -1.09 -6.11 -0.14", "O -5.74 4.25 -2.13", "Si 1.56 -3.63 -2.43", "H -2.68 5.77 0.09"]}}, "orbital_levels_from_the_vacuum_eV": {"about": "A thin slab's edges differ from a thick crystal's, and may be those of either face. An empty level within 1.2 eV of the vacuum is left out.", "r²SCAN+rVV10": {"clean_slab_over_the_whole_zone": {"highest_filled": -8.31, "lowest_empty": -1.59}, "free_adsorbate": {"highest_filled": -5.15, "lowest_empty": -1.45}, "with_the_adsorbate_on_the_mesh": {"highest_filled": -5.74, "lowest_empty": -2.03, "shares_of_those_on_the_adsorbate": [0.93, 0.97]}}, "HSE06": {"clean_slab_over_the_whole_zone": {"highest_filled": -9.17, "lowest_empty": -1.4}, "free_adsorbate": {"highest_filled": -5.63}, "with_the_adsorbate_on_the_mesh": {"highest_filled": -6.21, "lowest_empty": -1.66, "shares_of_those_on_the_adsorbate": [0.93, 0.97]}}}, "runs_below": "They are those on the slab with its adsorbate, and any that ran out of memory. The references' had like inputs, and are left out with their warnings. The first steps were stopped after six on purpose, which the DFT code can call a failure.", "run_times": ["relaxations with a learned potential, and not DFT (131 atoms): 70 s on one shared H100.", "search for poses with the learned potential PET-MAD-S 1.6.0 and D3 (131 atoms): 1,830 s on 16 vCPUs (Intel Xeon).", "r²SCAN+rVV10 first steps from several poses in the DFT code, 3 runs (131 atoms): 237 to 459 s each on 8 vCPUs (AMD EPYC, Intel Xeon).", "r²SCAN+rVV10 relaxation, 4 runs (131 atoms): 176 to 466 s each on 8 vCPUs (AMD EPYC).", "r²SCAN+rVV10 single point, 3 runs (131 atoms): 156 to 241 s each on 8 vCPUs (AMD EPYC).", "rev-vdW-DF2 and RPBE single points (131 atoms): 68 s on 8 vCPUs (AMD EPYC).", "HSE06 single point (131 atoms): 12 s on one H200.", "ωB97M-V single point (131 atoms): 19 s on one H200."]}